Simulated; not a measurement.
{"series": "A molecule breaks one of a surface atom's bonds (the proton's relay: H₂O; the surface: amorphous SiO₂ with 4.1 OH per nm²; the site: 1; the bond: to OH; the atom's end groups: (OH); the atom's bonds to the solid: 3)", "what_changes": "the etchant", "about": "These values are gathered from the members' own records, and the series may have further members that aren't given here. A pair of members is compared in the methods that have both. The methods disagree on it if two put it in opposite orders, each by more than any stated margin, and it's otherwise too close to tell if one is within that margin. Signs are counted likewise. A percentage is null where the mean size is within the margin. Agreement between methods doesn't show that they're right.", "quantities": [{"quantity": "the barrier from the lowest earlier minimum on the surface to the saddle, in eV"}, {"quantity": "the largest rise on the whole way from the reactants to the products, any desorption included, in eV", "methods_and_checks": ["Plane-wave PAW DFT on slabs in the DFT code, with no zero-point terms. A learned potential proposed the structures, r²SCAN+rVV10 converged them, and any other method is a single point on those. Where 17 saddles from the same search were set against experiments, mostly for small molecules on silicon and metals, r²SCAN+rVV10's energy from the gas was off by 0.38 eV on average (70% of their mean size), and too low in 16. Against seven measured activation energies of eliminations from silanes, halodisilanes and germanes in the gas, r²SCAN+rVV10 with zero-point terms was off by 0.18 eV on average (8%), and missed our mark on the changes between like reactions (0.28 eV off, or about 100% of their mean size). On those molecules ωB97M-V (7%) and CCSD(T) (5%) met our marks. The highest step of one atom's removal didn't predict the measured activation energies of eight whole etches of Si and SiO₂, and missed our mark. Three of those, all by halogens or their atoms, had a stage for which no path to a stable product was found, and the other five were off by 0.8 eV on average (about 80%). RPBE has no dispersion term, so can put a state that dispersion binds, as it does a large adsorbed molecule, far too high. The methods' agreement is therefore also counted without it. A value “on a cluster” is a hybrid's on the slab, corrected to the named method on a cluster that is cut from it, and so isn't independent of that hybrid's."], "agreement": {"margin": 0.03, "all methods but CCSD(T) on a cluster and RPBE": {"on_each_pair's_order": {"agree": 1, "disagree": 0}}, "all methods": {"on_each_pair's_order": {"agree": 0, "disagree": 1}}, "HSE06-D3(BJ) against r²SCAN+rVV10": {"on_each_pair's_order": {"agree": 1, "disagree": 0}, "mean_difference": 0.035, "mean_absolute_difference_as_percent_of_the_mean_size": 7.3}, "rev-vdW-DF2 against r²SCAN+rVV10": {"on_each_pair's_order": {"agree": 1, "disagree": 0}, "mean_difference": -0.015, "mean_absolute_difference_as_percent_of_the_mean_size": 3.1}, "ωB97M-V against r²SCAN+rVV10": {"on_each_pair's_order": {"agree": 1, "disagree": 0}, "mean_difference": -0.105, "mean_absolute_difference_as_percent_of_the_mean_size": 10.0}, "CCSD(T) on a cluster against r²SCAN+rVV10": {"on_each_pair's_order": {"agree": 1, "disagree": 0}, "mean_difference": -0.085, "mean_absolute_difference_as_percent_of_the_mean_size": 14.9}, "RPBE against r²SCAN+rVV10": {"on_each_pair's_order": {"agree": 0, "disagree": 1}, "mean_difference": -0.165, "mean_absolute_difference_as_percent_of_the_mean_size": 24.6}}}, {"quantity": "the saddle's energy from the gas, in eV"}, {"quantity": "the adsorption energy, in eV", "methods_and_checks": ["Plane-wave PAW DFT on slabs in the DFT code, with no zero-point terms. A learned potential proposed the structures, r²SCAN+rVV10 converged them, and any other method is a single point on those. Where 17 saddles from the same search were set against experiments, mostly for small molecules on silicon and metals, r²SCAN+rVV10's energy from the gas was off by 0.38 eV on average (70% of their mean size), and too low in 16. Against seven measured activation energies of eliminations from silanes, halodisilanes and germanes in the gas, r²SCAN+rVV10 with zero-point terms was off by 0.18 eV on average (8%), and missed our mark on the changes between like reactions (0.28 eV off, or about 100% of their mean size). On those molecules ωB97M-V (7%) and CCSD(T) (5%) met our marks. The highest step of one atom's removal didn't predict the measured activation energies of eight whole etches of Si and SiO₂, and missed our mark. Three of those, all by halogens or their atoms, had a stage for which no path to a stable product was found, and the other five were off by 0.8 eV on average (about 80%). RPBE has no dispersion term, so can put a state that dispersion binds, as it does a large adsorbed molecule, far too high. The methods' agreement is therefore also counted without it. A value “on a cluster” is a hybrid's on the slab, corrected to the named method on a cluster that is cut from it, and so isn't independent of that hybrid's."], "agreement": {"margin": 0.03, "all methods but CCSD(T) on a cluster and RPBE": {"on_each_pair's_order": {"agree": 1, "disagree": 0}}, "all methods": {"on_each_pair's_order": {"agree": 1, "disagree": 0}}, "HSE06-D3(BJ) against r²SCAN+rVV10": {"on_each_pair's_order": {"agree": 1, "disagree": 0}, "mean_difference": 0.075, "mean_absolute_difference_as_percent_of_the_mean_size": 5.7}, "rev-vdW-DF2 against r²SCAN+rVV10": {"on_each_pair's_order": {"agree": 1, "disagree": 0}, "mean_difference": 0.08, "mean_absolute_difference_as_percent_of_the_mean_size": 6.1}, "ωB97M-V against r²SCAN+rVV10": {"on_each_pair's_order": {"agree": 1, "disagree": 0}, "mean_difference": 0.195, "mean_absolute_difference_as_percent_of_the_mean_size": 14.9}, "CCSD(T) on a cluster against r²SCAN+rVV10": {"on_each_pair's_order": {"agree": 1, "disagree": 0}, "mean_difference": 0.265, "mean_absolute_difference_as_percent_of_the_mean_size": 20.3}, "RPBE against r²SCAN+rVV10": {"on_each_pair's_order": {"agree": 1, "disagree": 0}, "mean_difference": 0.66, "mean_absolute_difference_as_percent_of_the_mean_size": 50.6}}}, {"quantity": "the reaction energy, in eV", "methods_and_checks": ["Plane-wave PAW DFT on slabs in the DFT code, with no zero-point terms. A learned potential proposed the structures, r²SCAN+rVV10 converged them, and any other method is a single point on those. Where 17 saddles from the same search were set against experiments, mostly for small molecules on silicon and metals, r²SCAN+rVV10's energy from the gas was off by 0.38 eV on average (70% of their mean size), and too low in 16. Against seven measured activation energies of eliminations from silanes, halodisilanes and germanes in the gas, r²SCAN+rVV10 with zero-point terms was off by 0.18 eV on average (8%), and missed our mark on the changes between like reactions (0.28 eV off, or about 100% of their mean size). On those molecules ωB97M-V (7%) and CCSD(T) (5%) met our marks. The highest step of one atom's removal didn't predict the measured activation energies of eight whole etches of Si and SiO₂, and missed our mark. Three of those, all by halogens or their atoms, had a stage for which no path to a stable product was found, and the other five were off by 0.8 eV on average (about 80%). RPBE has no dispersion term, so can put a state that dispersion binds, as it does a large adsorbed molecule, far too high. The methods' agreement is therefore also counted without it. A value “on a cluster” is a hybrid's on the slab, corrected to the named method on a cluster that is cut from it, and so isn't independent of that hybrid's."], "agreement": {"margin": 0.03, "all methods but CCSD(T) on a cluster and RPBE": {"on_each_pair's_order": {"agree": 1, "disagree": 0}}, "all methods": {"on_each_pair's_order": {"agree": 1, "disagree": 0}}, "HSE06-D3(BJ) against r²SCAN+rVV10": {"on_each_pair's_order": {"agree": 1, "disagree": 0}, "mean_difference": -0.01, "mean_absolute_difference_as_percent_of_the_mean_size": 16.0}, "rev-vdW-DF2 against r²SCAN+rVV10": {"on_each_pair's_order": {"agree": 1, "disagree": 0}, "mean_difference": 0.01, "mean_absolute_difference_as_percent_of_the_mean_size": 8.0}, "ωB97M-V against r²SCAN+rVV10": {"on_each_pair's_order": {"agree": 1, "disagree": 0}, "mean_difference": 0.0, "mean_absolute_difference_as_percent_of_the_mean_size": 2.7}, "CCSD(T) on a cluster against r²SCAN+rVV10": {"on_each_pair's_order": {"agree": 1, "disagree": 0}, "mean_difference": 0.005, "mean_absolute_difference_as_percent_of_the_mean_size": 4.0}, "RPBE against r²SCAN+rVV10": {"on_each_pair's_order": {"agree": 1, "disagree": 0}, "mean_difference": -0.05, "mean_absolute_difference_as_percent_of_the_mean_size": 13.3}}}]}